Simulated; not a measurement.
{"film": "amorphous In–Zn oxide (In:Zn = 2:1)", "defect": "an oxygen vacancy", "method": "Plane-wave PAW DFT in VASP 6.6.1, with the potentials In_d, Ga_d_GW, Zn, O and H, at 450 eV, in a periodic amorphous cell of about 72 metal atoms, made self-consistent at the one k-point (¼, ¼, ¼). Each run begins with a rough one in PBEsol, which in a charged cell gives a BRMIX warning, as it starts from neutral atoms. Every run is a single point at a structure that r²SCAN relaxed in our DFT code, in a cell that a learned potential had quenched. A defect's structure is a minimum from a search about one site. It needn't be the lowest there, nor its charge the stable one. The cell has one defect for about 100 O, and a uniform background cancels any charge. Its O are matched to the perfect film's by the least movement, which also names any vacant site, and a distance from the defect is from the nearest of that site and its H. r²SCAN and LAK are meta-GGAs, and HSE06 is a screened hybrid. A shift is a core electron's binding energy, as XPS sees it, less its element's mean in the perfect cell. An initial-state shift has no hole, and is that of the depth of r²SCAN's 1s level, for the metals too. A shift with the hole comes from the cost in total energy of taking an electron from one atom's O 1s, In 3d, Ga 2p or Zn 2p shell and out of the cell, while the valence electrons relax, without spin, and the atoms and the other core electrons are held. That cost less the 1s level's depth is set against its mean over eight O, or two atoms of that metal, drawn at random from the perfect cell, and the difference is added to the initial-state shift. A defect's cell is aligned with the perfect one on the levels of the half of the atoms that lie furthest from the defect. The atoms described are any hydroxyl's O, the nearest metal to any H on metal and, where electrons are trapped, the nearby metal or pair of metals whose spheres gain most s electrons in r²SCAN. Beside an H, those must also match the metals that hold the electrons in our DFT code. If that leaves no O or no metal, the most changed one is added, which is that within 4 Å whose 1s level the defect moves most, up or down. In, Ga and Zn count as bonded to O within 2.65, 2.35 and 2.5 Å, and to H within 2.45, 2.2 and 2.25, and H to O within 1.3.", "film's_making": "The film is modelled by 8 cubic, periodic and stoichiometric cells of 168 atoms, with no surface and no hydrogen of their own. A learned potential cooled each from a melt, at 30 K/ps from 1,900 to 700 K, at no pressure. Most compositions were cooled more slowly, but those like this one then tend to crystallise. r²SCAN relaxed the cells to zero pressure, though a cube keeps a shear stress of about 1 GPa, and aged them: it put a vacancy (neutral, and +2) or a proton at each O, or a hydride beside each metal atom, relaxed, undid that and relaxed again, and kept any form that was over 0.04 eV lower with no O–O or metal–metal bond. A wider search can still find lower ones. A sputtered or ALD film isn't made so, and its structure may differ.", "known_errors": "An initial-state shift can have the wrong sign beside a defect: in our first 450 or so defects, r²SCAN's hole added 0.4 to 1.0 eV at a hydroxyl, and took 0.3 to 1.0 eV from a metal with trapped electrons, 0.2 ± 0.1 from a hydride's metal and 0.1 ± 0.2 from an O beside a vacancy. Beside a charged defect that was alone, with no free carriers, the shifts would be roughly 0.2 eV higher for each positive charge and lower for each negative one, which can be 100% of them, and that isn't added. The few drawn atoms leave the zero of the shifts with a hole unsure by about 0.04 eV, or 8% of a shift of 0.5 eV. In five defects' cells, a cutoff of 600 eV or four k-points moved r²SCAN's shifts by at most 0.01 eV, or 2% of their mean size. Between gases, such shifts were within about 5% of those of PySCF with all electrons, though each metal had only two or three gases. No larger cell was tried, and no second code has repeated a film.", "lab_check": "Against hydroxyls' measured O 1s shifts in eight crystalline hydroxides and oxyhydroxides, r²SCAN's were 14% (0.16 eV) off on average, mostly too small, which passes our bar of 25%. LAK's and HSE06's were 12% off. In amorphous InGaZnO₄, ZnGa₂O₄ and ZnAl₂O₄, seven separations of O 1s from a metal's line, less the same in that metal's own oxide, were 92% (0.23 eV) off in r²SCAN, which misses that bar, though the sources themselves scatter by 0.1 to 0.3 eV. The shifts of metal–metal bonds in GaSe and InSe had the right sign and were 33% too small, but are too few for a test. No shift at a vacancy or a hydride was checked.", "series": "XPS shifts: oxygen vacancies in amorphous In–Zn oxide (In:Zn = 2:1)", "cell": {"name": "cell 8, site 113", "atoms_with_no_defect": "In48 Zn24 O96", "side_Å": 13.08, "film's_density_g/cm³": 6.48}, "charge": "0", "metals_about_the_vacant_site_in_the_perfect_film": "In3Zn", "atoms_within_4_Å_of_the_defect_or_described_below,_by_their_numbers_in_this_cell,_xyz_in_Å": "the vacant site: 0.00 0.00 0.00; In 26: 1.15 -0.96 0.53; In 15: -2.00 -0.19 0.67; In 40: 0.69 1.94 1.16; O 87: -1.35 1.65 1.53; Zn 51: -0.87 1.98 -1.59; O 104: 2.53 1.00 0.31; O 137: 0.98 0.41 2.57; O 130: -2.33 0.71 -1.37; O 131: 0.69 2.75 -0.81; O 121: 0.07 -1.42 -2.76; O 72: -2.35 -2.06 -0.41; O 88: -1.83 -1.27 2.44; O 80: 2.62 -2.28 -0.07; O 166: 0.79 -2.61 2.24; In 21: -1.13 -2.91 -1.91; In 1: -0.42 -0.62 3.72; O 129: -0.47 1.62 -3.50", "about_this_form": ["In r²SCAN this form's highest filled level lies over the conduction edge or within 0.3 eV of it, so in a larger cell the band may take its electrons."], "atoms": [{"line": "O 1s of atom 87", "is": "the most changed O within 4 Å", "neighbours_(and_how_many_O_each_metal_has)": "In at 2.07 Å (5 O), In at 2.10 Å (5 O), In at 2.13 Å (5 O)", "from_the_defect_Å": 2.63, "in_the_perfect_film": "In at 2.08 Å (5 O), In at 2.12 Å (6 O), In at 2.18 Å (6 O)", "moved_from_there_Å": 0.3, "initial-state_shift_in_r²SCAN_eV": 0.03, "of_which_the_change_from_the_perfect_film_eV": 0.33, "shift_with_the_hole_eV": {"r²SCAN": -0.18, "LAK": -0.2, "HSE06": -0.2}}, {"line": "In 3d of atom 26", "is": "a metal with a share of the trapped electrons", "neighbours": "O at 2.07, 2.40, 2.41 and 2.46 Å; nearest metal In at 3.00 Å", "from_the_defect_Å": 1.59, "in_the_perfect_film": "O at 2.03, 2.14, 2.20, 2.23, 2.23 and 2.61 Å; nearest metal In at 3.02 Å", "moved_from_there_Å": 0.68, "s_electrons_gained_in_r²SCAN": 0.22, "initial-state_shift_in_r²SCAN_eV": 0.4, "of_which_the_change_from_the_perfect_film_eV": 0.3, "shift_with_the_hole_eV": {"r²SCAN": -0.47, "LAK": -0.48, "HSE06": -0.57}}], "other_atoms_within_4_Å": {"columns": "the atom (and its neighbours), its distance from the defect in Å, its initial-state shift in r²SCAN, and the change in that from the perfect film, in eV", "rows": ["In 15 (5 O, was 6 O) 2.12 -0.03 0.38", "In 40 (5 O, was 6 O) 2.36 0.38 0.34", "Zn 51 (4 O) 2.68 0.55 0.30", "O 104 (In4) 2.74 0.09 0.15", "O 137 (In4) 2.78 0.44 -0.21", "O 130 (In2Zn2) 2.80 0.08 0.29", "O 131 (In3Zn) 2.95 0.39 0.24", "O 121 (In3) 3.10 -0.10 0.03", "O 72 (In3Zn) 3.15 -0.05 0.14", "O 88 (In2Zn) 3.30 -0.21 -0.23", "O 80 (In2Zn) 3.48 -0.37 -0.08", "O 166 (In3Zn) 3.53 0.05 -0.10", "In 21 (5 O) 3.66 -0.19 0.02", "In 1 (4 O) 3.79 0.13 -0.13", "O 129 (In2Zn2) 3.89 0.47 0.01"]}, "initial-state_shifts_in_r²SCAN_of_the_cell's_95_O": {"mean_change_from_the_perfect_film_of_the_11_within_4_Å_eV": 0.05, "greatest_eV": {"here": 0.75, "at_the_same_sites_in_the_perfect_film": 0.82}, "number_over_+0.8_eV": {"here": 0, "at_the_same_sites_in_the_perfect_film": 1}}, "mean_seconds_for_one_hole_on_16_vCPUs,_with_the_last_two_starting_from_r²SCAN's_orbitals": {"the start in PBEsol": 234, "r²SCAN": 540, "LAK": 468, "HSE06": 2300}, "run_times": ["r²SCAN ground state, with core levels and field gradients, in VASP, 2 runs (167 to 168 atoms): 711 to 753 s each on 16 vCPUs (AMD EPYC).", "single points with a core hole in r²SCAN, then LAK, then HSE06, in VASP, 2 runs (167 atoms): 3,538 to 3,548 s each on 16 vCPUs (AMD EPYC, Intel Xeon).", "LAK ground state, with core levels and field gradients, in VASP (167 atoms): 721 s on 16 vCPUs (Intel Xeon).", "HSE06 ground state, with core levels and field gradients, in VASP (167 atoms): 2,712 s on 16 vCPUs (Intel Xeon)."]}